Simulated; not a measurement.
{"material": "amorphous In₀.₆Sr₀.₄O₁.₃ on 4H-SiC", "family": "amorphous insulators on GaN and silicon carbide", "design": {"channel": "4H-SiC", "host": "In", "guest": "Sr", "share": 0.4, "nitrogen": 0}, "what": "one periodic stack of amorphous In₀.₆Sr₀.₄O₁.₃ and 4H-SiC(0001), with two interfaces", "formula": "In26Sr17C120H24O68Si120", "method": "Quenched from the melt with the learned potential PET-MAD, and partly relaxed in r²SCAN with the channel's inner planes held. The barriers use this stack's line-up, HSE06 edges for the channel, and dielectric-dependent PBE0 edges for the vibrating glass. The channel is two mirrored halves, whose backs are capped with hydrogen and face each other across a gap.", "check_against_measurements": {"summary": "Barriers for holes were compared with 18 photoemission values from three groups, mostly of simple oxides on GaN. A change of insulator within one group's values was 0.63 eV off, against 1.03 eV for predicting no change, but among the metal oxides alone it was hardly better than predicting no change. Barriers for electrons failed the same check (1.6 eV off, no better than no change), and oxynitrides, the interface's own dipole and the other properties are unchecked.", "properties": {"barrier for holes": {"bar": "missed, with an error in a change of 0.63 eV, where 0.5 was allowed and predicting no change gives 1.03", "least_change_taken_as_resolved": "0.65 eV"}}, "failed": {"barrier for electrons": "an error in a change of 1.63 eV, against a bar of 0.50 and 1.60 for predicting no change"}}, "known_limit": "Against 12 measured cases on GaN and SiC, ten of this method's conduction edges were within about 0.8 eV, as often high as low. MgO's was about 3 eV too low, and that of an oxide of Al and Ti 1.5 eV too high. So a change in the barrier for electrons between insulators was no better than predicting none.", "caveats": ["By our own rule, a cell is partly crystallised if its cations' strongest Bragg peak is over half a perfect crystal's. Glassy ones have 0.15 to 0.4 of it, and some lie between.", "The hybrid's gaps of these glasses can miss those of real films by about 2 eV either way. Silica's is 9.9 eV against a measured 8.9 (Afanas'ev and Stesmans, 2000), and MgO's barriers on GaN are 2.3 eV for holes and 0.1 for electrons, against a measured 1.2 and 2.8 (Supardan and colleagues, 2019)."], "quench_ps": 13.8, "partly_crystallised": false, "strongest_bragg_peak_of_the_cations": 0.277, "barriers_ev": {"electrons": null, "holes": null}, "r2scan_gap_at_one_k_point_ev": 0.009, "largest_force_left_ev_angstrom": 0.205, "structure_from_learned_potential": {"lattice_angstrom": [[9.228, 5.328, 0.0], [-9.228, 5.328, 0.0], [0.0, 0.0, 47.198]], "sites_fractional": [["Si", 0.9976, 0.5001, 0.5806], ["Si", 0.1662, 0.8394, 0.5812], ["Si", 0.9943, 0.9965, 0.5815], ["Si", 0.1663, 0.3361, 0.58], ["Si", 0.3307, 0.6691, 0.5801], ["Si", 0.3312, 0.1685, 0.5827], ["Si", 0.4996, 0.5011, 0.5823], ["Si", 0.6648, 0.8347, 0.5799], ["Si", 0.5003, 0.0005, 0.5811], ["Si", 0.6651, 0.3311, 0.5814], ["Si", 0.8325, 0.6614, 0.5817], ["Si", 0.8348, 0.1696, 0.5798], ["C", 0.1638, 0.6691, 0.5673], ["C", 0.334, 0.0027, 0.5676], ["C", 0.1638, 0.1665, 0.5678], ["C", 0.3337, 0.5024, 0.5671], ["C", 0.4978, 0.8335, 0.5666], ["C", 0.4991, 0.334, 0.568], ["C", 0.6672, 0.6671, 0.5678], ["C", 0.8315, 0.0013, 0.5666], ["C", 0.6663, 0.1663, 0.5669], ["C", 0.8313, 0.4968, 0.5669], ["C", 0.9974, 0.8314, 0.5673], ["C", 0.0001, 0.3358, 0.5666], ["Si", 0.1659, 0.6673, 0.5276], ["Si", 0.3335, 0.0007, 0.528], ["Si", 0.1663, 0.1664, 0.528], ["Si", 0.3338, 0.5004, 0.5276], ["Si", 0.4995, 0.8335, 0.5273], ["Si", 0.4996, 0.3334, 0.5282], ["Si", 0.6668, 0.6664, 0.528], ["Si", 0.8332, 0.0002, 0.5273], ["Si", 0.6663, 0.1665, 0.5275], ["Si", 0.8328, 0.4994, 0.5275], ["Si", 0.9994, 0.8328, 0.5278], ["Si", 0.9999, 0.3337, 0.5272], ["C", 0.1667, 0.5, 0.5141], ["C", 0.3333, 0.8333, 0.5141], ["C", 0.1667, 1.0, 0.5141], ["C", 0.3333, 0.3333, 0.5141], ["C", 0.5, 0.6667, 0.5141], ["C", 0.5, 0.1667, 0.5141], ["C", 0.6667, 0.5, 0.5141], ["C", 0.8333, 0.8333, 0.5141], ["C", 0.6667, 1.0, 0.5141], ["C", 0.8333, 0.3333, 0.5141], ["C", 0.0, 0.6667, 0.5141], ["C", 0.0, 0.1667, 0.5141], ["Si", 0.1667, 0.5, 0.4739], ["Si", 0.3333, 0.8333, 0.4739], ["Si", 0.1667, 1.0, 0.4739], ["Si", 0.3333, 0.3333, 0.4739], ["Si", 0.5, 0.6667, 0.4739], ["Si", 0.5, 0.1667, 0.4739], ["Si", 0.6667, 0.5, 0.4739], ["Si", 0.8333, 0.8333, 0.4739], ["Si", 0.6667, 1.0, 0.4739], ["Si", 0.8333, 0.3333, 0.4739], ["Si", 0.0, 0.6667, 0.4739], ["Si", 0.0, 0.1667, 0.4739], ["C", 0.1667, 0.6667, 0.4606], ["C", 0.3333, 0.0, 0.4606], ["C", 0.1667, 0.1667, 0.4606], ["C", 0.3333, 0.5, 0.4606], ["C", 0.5, 0.8333, 0.4606], ["C", 0.5, 0.3333, 0.4606], ["C", 0.6667, 0.6667, 0.4606], ["C", 0.8333, 0.0, 0.4606], ["C", 0.6667, 0.1667, 0.4606], ["C", 0.8333, 0.5, 0.4606], ["C", 0.0, 0.8333, 0.4606], ["C", 0.0, 0.3333, 0.4606], ["Si", 0.1667, 0.6667, 0.4206], ["Si", 0.3333, 0.0, 0.4206], ["Si", 0.1667, 0.1667, 0.4206], ["Si", 0.3333, 0.5, 0.4206], ["Si", 0.5, 0.8333, 0.4206], ["Si", 0.5, 0.3333, 0.4206], ["Si", 0.6667, 0.6667, 0.4206], ["Si", 0.8333, 0.0, 0.4206], ["Si", 0.6667, 0.1667, 0.4206], ["Si", 0.8333, 0.5, 0.4206], ["Si", 0.0, 0.8333, 0.4206], ["Si", 0.0, 0.3333, 0.4206], ["C", 1.0, 0.5, 0.4074], ["C", 0.1667, 0.8333, 0.4074], ["C", 0.0, 0.0, 0.4074], ["C", 0.1667, 0.3333, 0.4074], ["C", 0.3333, 0.6667, 0.4074], ["C", 0.3333, 0.1667, 0.4074], ["C", 0.5, 0.5, 0.4074], ["C", 0.6667, 0.8333, 0.4074], ["C", 0.5, 1.0, 0.4074], ["C", 0.6667, 0.3333, 0.4074], ["C", 0.8333, 0.6667, 0.4074], ["C", 0.8333, 0.1667, 0.4074], ["Si", 1.0, 0.5, 0.3672], ["Si", 0.1667, 0.8333, 0.3672], ["Si", 0.0, 0.0, 0.3672], ["Si", 0.1667, 0.3333, 0.3672], ["Si", 0.3333, 0.6667, 0.3672], ["Si", 0.3333, 0.1667, 0.3672], ["Si", 0.5, 0.5, 0.3672], ["Si", 0.6667, 0.8333, 0.3672], ["Si", 0.5, 1.0, 0.3672], ["Si", 0.6667, 0.3333, 0.3672], ["Si", 0.8333, 0.6667, 0.3672], ["Si", 0.8333, 0.1667, 0.3672], ["C", 0.1667, 0.6667, 0.3539], ["C", 0.3333, 0.0, 0.3539], ["C", 0.1667, 0.1667, 0.3539], ["C", 0.3333, 0.5, 0.3539], ["C", 0.5, 0.8333, 0.3539], ["C", 0.5, 0.3333, 0.3539], ["C", 0.6667, 0.6667, 0.3539], ["C", 0.8333, 0.0, 0.3539], ["C", 0.6667, 0.1667, 0.3539], ["C", 0.8333, 0.5, 0.3539], ["C", 0.0, 0.8333, 0.3539], ["C", 0.0, 0.3333, 0.3539], ["H", 0.1667, 0.6667, 0.3312], ["H", 0.3333, 0.0, 0.3312], ["H", 0.1667, 0.1667, 0.3312], ["H", 0.3333, 0.5, 0.3312], ["H", 0.5, 0.8333, 0.3312], ["H", 0.5, 0.3333, 0.3312], ["H", 0.6667, 0.6667, 0.3312], ["H", 0.8333, 0.0, 0.3312], ["H", 0.6667, 0.1667, 0.3312], ["H", 0.8333, 0.5, 0.3312], ["H", 0.0, 0.8333, 0.3312], ["H", 0.0, 0.3333, 0.3312], ["Si", 0.9999, 0.503, 0.9989], ["Si", 0.1724, 0.8347, 0.998], ["Si", 0.0035, 0.9996, 0.9993], ["Si", 0.166, 0.3346, 0.0001], ["Si", 0.3344, 0.6652, 0.0014], ["Si", 0.3322, 0.166, 0.9988], ["Si", 0.4956, 0.4959, 0.9995], ["Si", 0.6669, 0.8327, 0.0004], ["Si", 0.5005, 0.9977, 0.9994], ["Si", 0.6627, 0.3316, 0.9978], ["Si", 0.8339, 0.6689, 0.9999], ["Si", 0.8323, 0.1696, 0.9994], ["C", 0.1672, 0.6665, 0.0132], ["C", 0.3353, 0.0007, 0.013], ["C", 0.1659, 0.167, 0.0131], ["C", 0.3324, 0.4984, 0.0142], ["C", 0.5014, 0.8324, 0.0138], ["C", 0.4987, 0.3322, 0.0131], ["C", 0.6649, 0.6656, 0.0131], ["C", 0.8346, 0.0011, 0.0124], ["C", 0.6661, 0.1669, 0.0129], ["C", 0.8318, 0.4997, 0.0123], ["C", 0.0029, 0.8338, 0.0129], ["C", 0.9986, 0.335, 0.013], ["Si", 0.1663, 0.6667, 0.053], ["Si", 0.3337, 0.0002, 0.0527], ["Si", 0.1667, 0.1666, 0.0529], ["Si", 0.3331, 0.4994, 0.0535], ["Si", 0.5003, 0.8334, 0.0534], ["Si", 0.4999, 0.3328, 0.0528], ["Si", 0.6662, 0.6662, 0.0531], ["Si", 0.8337, 0.0004, 0.0528], ["Si", 0.6663, 0.167, 0.0528], ["Si", 0.8329, 0.4996, 0.0526], ["Si", 0.001, 0.8336, 0.0528], ["Si", 0.9996, 0.3338, 0.0529], ["C", 0.1667, 0.5, 0.0666], ["C", 0.3333, 0.8333, 0.0666], ["C", 0.1667, 1.0, 0.0666], ["C", 0.3333, 0.3333, 0.0666], ["C", 0.5, 0.6667, 0.0666], ["C", 0.5, 0.1667, 0.0666], ["C", 0.6667, 0.5, 0.0666], ["C", 0.8333, 0.8333, 0.0666], ["C", 0.6667, 1.0, 0.0666], ["C", 0.8333, 0.3333, 0.0666], ["C", 0.0, 0.6667, 0.0666], ["C", 0.0, 0.1667, 0.0666], ["Si", 0.1667, 0.5, 0.1067], ["Si", 0.3333, 0.8333, 0.1067], ["Si", 0.1667, 1.0, 0.1067], ["Si", 0.3333, 0.3333, 0.1067], ["Si", 0.5, 0.6667, 0.1067], ["Si", 0.5, 0.1667, 0.1067], ["Si", 0.6667, 0.5, 0.1067], ["Si", 0.8333, 0.8333, 0.1067], ["Si", 0.6667, 1.0, 0.1067], ["Si", 0.8333, 0.3333, 0.1067], ["Si", 0.0, 0.6667, 0.1067], ["Si", 0.0, 0.1667, 0.1067], ["C", 0.1667, 0.6667, 0.1201], ["C", 0.3333, 0.0, 0.1201], ["C", 0.1667, 0.1667, 0.1201], ["C", 0.3333, 0.5, 0.1201], ["C", 0.5, 0.8333, 0.1201], ["C", 0.5, 0.3333, 0.1201], ["C", 0.6667, 0.6667, 0.1201], ["C", 0.8333, 0.0, 0.1201], ["C", 0.6667, 0.1667, 0.1201], ["C", 0.8333, 0.5, 0.1201], ["C", 0.0, 0.8333, 0.1201], ["C", 0.0, 0.3333, 0.1201], ["Si", 0.1667, 0.6667, 0.1601], ["Si", 0.3333, 0.0, 0.1601], ["Si", 0.1667, 0.1667, 0.1601], ["Si", 0.3333, 0.5, 0.1601], ["Si", 0.5, 0.8333, 0.1601], ["Si", 0.5, 0.3333, 0.1601], ["Si", 0.6667, 0.6667, 0.1601], ["Si", 0.8333, 0.0, 0.1601], ["Si", 0.6667, 0.1667, 0.1601], ["Si", 0.8333, 0.5, 0.1601], ["Si", 0.0, 0.8333, 0.1601], ["Si", 0.0, 0.3333, 0.1601], ["C", 1.0, 0.5, 0.1733], ["C", 0.1667, 0.8333, 0.1733], ["C", 0.0, 0.0, 0.1733], ["C", 0.1667, 0.3333, 0.1733], ["C", 0.3333, 0.6667, 0.1733], ["C", 0.3333, 0.1667, 0.1733], ["C", 0.5, 0.5, 0.1733], ["C", 0.6667, 0.8333, 0.1733], ["C", 0.5, 1.0, 0.1733], ["C", 0.6667, 0.3333, 0.1733], ["C", 0.8333, 0.6667, 0.1733], ["C", 0.8333, 0.1667, 0.1733], ["Si", 1.0, 0.5, 0.2134], ["Si", 0.1667, 0.8333, 0.2134], ["Si", 0.0, 0.0, 0.2134], ["Si", 0.1667, 0.3333, 0.2134], ["Si", 0.3333, 0.6667, 0.2134], ["Si", 0.3333, 0.1667, 0.2134], ["Si", 0.5, 0.5, 0.2134], ["Si", 0.6667, 0.8333, 0.2134], ["Si", 0.5, 1.0, 0.2134], ["Si", 0.6667, 0.3333, 0.2134], ["Si", 0.8333, 0.6667, 0.2134], ["Si", 0.8333, 0.1667, 0.2134], ["C", 0.1667, 0.6667, 0.2267], ["C", 0.3333, 0.0, 0.2267], ["C", 0.1667, 0.1667, 0.2267], ["C", 0.3333, 0.5, 0.2267], ["C", 0.5, 0.8333, 0.2267], ["C", 0.5, 0.3333, 0.2267], ["C", 0.6667, 0.6667, 0.2267], ["C", 0.8333, 0.0, 0.2267], ["C", 0.6667, 0.1667, 0.2267], ["C", 0.8333, 0.5, 0.2267], ["C", 0.0, 0.8333, 0.2267], ["C", 0.0, 0.3333, 0.2267], ["H", 0.1667, 0.6667, 0.2494], ["H", 0.3333, 0.0, 0.2494], ["H", 0.1667, 0.1667, 0.2494], ["H", 0.3333, 0.5, 0.2494], ["H", 0.5, 0.8333, 0.2494], ["H", 0.5, 0.3333, 0.2494], ["H", 0.6667, 0.6667, 0.2494], ["H", 0.8333, 0.0, 0.2494], ["H", 0.6667, 0.1667, 0.2494], ["H", 0.8333, 0.5, 0.2494], ["H", 0.0, 0.8333, 0.2494], ["H", 0.0, 0.3333, 0.2494], ["In", 0.5476, 0.6026, 0.7642], ["O", 0.9784, 0.9817, 0.6149], ["O", 0.046, 0.3551, 0.9112], ["O", 0.1699, 0.8528, 0.6158], ["O", 0.8581, 0.7701, 0.8595], ["In", 0.8502, 0.6959, 0.7089], ["In", 0.172, 0.511, 0.9409], ["O", 0.8324, 0.6798, 0.9656], ["O", 0.2856, 0.6767, 0.9109], ["O", 0.308, 0.4956, 0.7758], ["O", 0.9337, 0.0249, 0.9053], ["O", 0.3505, 0.8568, 0.783], ["Sr", 0.3671, 0.5703, 0.8712], ["O", 0.0397, 0.5283, 0.7842], ["O", 0.5797, 0.5803, 0.8488], ["Sr", 0.829, 0.3519, 0.929], ["Sr", 0.632, 0.3128, 0.7239], ["O", 0.5812, 0.7107, 0.9113], ["O", 0.0604, 0.1066, 0.843], ["O", 0.5229, 0.6686, 0.6678], ["O", 0.5494, 0.2834, 0.8742], ["O", 0.2208, 0.6053, 0.6696], ["Sr", 0.6177, 0.9573, 0.7792], ["Sr", 0.826, 0.1469, 0.7029], ["O", 0.9696, 0.7318, 0.8074], ["In", 0.0195, 0.2729, 0.6469], ["O", 0.2907, 0.0315, 0.6914], ["Sr", 0.4795, 0.2533, 0.7885], ["O", 0.5055, 0.9854, 0.9653], ["O", 0.9745, 0.6528, 0.6703], ["O", 0.1697, 0.3531, 0.6142], ["In", 0.6841, 0.2307, 0.8498], ["In", 0.0285, 0.2371, 0.8742], ["In", 0.6882, 0.0108, 0.6393], ["O", 0.0501, 0.3679, 0.7248], ["In", 0.939, 0.3279, 0.763], ["O", 0.9095, 0.3545, 0.6702], ["Sr", 0.7729, 0.7708, 0.6474], ["O", 0.5711, 0.1138, 0.8147], ["O", 0.2697, 0.1021, 0.7577], ["In", 0.84, 0.0127, 0.9432], ["O", 0.5122, 0.003, 0.6153], ["In", 0.2751, 0.6629, 0.7625], ["O", 0.3243, 0.1644, 0.9649], ["O", 0.8926, 0.0546, 0.6636], ["In", 0.0257, 0.5753, 0.8304], ["O", 0.6688, 0.8334, 0.9645], ["O", 0.6444, 0.3813, 0.6757], ["In", 0.1811, 0.3489, 0.81], ["In", 0.0467, 0.5332, 0.7001], ["In", 0.8123, 0.4617, 0.6455], ["O", 0.666, 0.3216, 0.6155], ["In", 0.3443, 0.2285, 0.8558], ["O", 0.2614, 0.3133, 0.8838], ["In", 0.7055, 0.5301, 0.8736], ["O", 0.831, 0.173, 0.9643], ["O", 0.1664, 0.3433, 0.9658], ["O", 0.0017, 0.507, 0.964], ["O", 0.6901, 0.5196, 0.782], ["In", 0.6532, 0.6122, 0.9397], ["O", 0.5322, 0.973, 0.9068], ["In", 0.363, 0.9129, 0.8246], ["Sr", 0.4335, 0.7933, 0.6958], ["In", 0.4838, 0.8123, 0.9377], ["O", 0.4923, 0.7463, 0.7436], ["In", 0.2147, 0.9316, 0.7298], ["O", 0.9958, 0.4998, 0.6155], ["Sr", 0.4693, 0.1335, 0.9328], ["O", 0.1811, 0.8349, 0.9642], ["O", 0.3596, 0.3334, 0.8176], ["O", 0.3264, 0.1654, 0.6164], ["Sr", 0.4762, 0.4525, 0.687], ["O", 0.4514, 0.8286, 0.8524], ["O", 0.8106, 0.4588, 0.8434], ["O", 0.8448, 0.1803, 0.6144], ["O", 0.2662, 0.0387, 0.83], ["O", 0.6553, 0.3233, 0.9637], ["Sr", 0.1837, 0.1989, 0.9305], ["O", 0.7788, 0.5537, 0.9135], ["Sr", 0.143, 0.0584, 0.6523], ["O", 0.0324, 0.2092, 0.7793], ["Sr", 0.7055, 0.898, 0.8739], ["O", 0.831, 0.6403, 0.6156], ["In", 0.748, 0.671, 0.8189], ["O", 0.3182, 0.6721, 0.6144], ["O", 0.1165, 0.4388, 0.8414], ["In", 0.3281, 0.8553, 0.8862], ["O", 0.4852, 0.4914, 0.9652], ["O", 0.6601, 0.8403, 0.614], ["O", 0.6952, 0.7852, 0.7903], ["O", 0.3406, 0.6615, 0.9668], ["O", 0.2258, 0.3276, 0.668], ["In", 0.3452, 0.5298, 0.6412], ["In", 0.9133, 0.6254, 0.7684], ["O", 0.6031, 0.0312, 0.6767], ["Sr", 0.0619, 0.9916, 0.7914], ["O", 0.4967, 0.5069, 0.6162], ["In", 0.0767, 0.9199, 0.8589], ["O", 0.2058, 0.7244, 0.7259], ["O", 0.8739, 0.5147, 0.7291], ["O", 0.7316, 0.1809, 0.7503], ["O", 0.0043, 0.9989, 0.9642], ["O", 0.4855, 0.4232, 0.7369], ["O", 0.8077, 0.1627, 0.8683], ["In", 0.1446, 0.6851, 0.6392], ["O", 0.1614, 0.7642, 0.8525], ["Sr", 0.2227, 0.2911, 0.7387], ["Sr", 0.4845, 0.1494, 0.6512], ["Sr", 0.0171, 0.8011, 0.9307], ["O", 0.2223, 0.9788, 0.895], ["O", 0.9964, 0.8219, 0.7445]]}, "structure_after_r2scan": {"lattice_angstrom": [[9.228, 5.328, 0.0], [-9.228, 5.328, 0.0], [0.0, 0.0, 47.198]], "sites_fractional": [["Si", 0.0006, 0.5008, 0.5808], ["Si", 0.1693, 0.8415, 0.5814], ["Si", 0.997, 0.9982, 0.5816], ["Si", 0.1692, 0.3369, 0.5801], ["Si", 0.3343, 0.6699, 0.5803], ["Si", 0.3341, 0.1696, 0.5834], ["Si", 0.5029, 0.5022, 0.5824], ["Si", 0.6667, 0.8342, 0.5801], ["Si", 0.5034, 0.0015, 0.5814], ["Si", 0.6683, 0.3328, 0.5819], ["Si", 0.8362, 0.6627, 0.5818], ["Si", 0.8378, 0.1719, 0.5798], ["C", 0.1658, 0.6696, 0.5679], ["C", 0.3361, 0.0034, 0.568], ["C", 0.1656, 0.1664, 0.5681], ["C", 0.3357, 0.5023, 0.5673], ["C", 0.4995, 0.8336, 0.5668], ["C", 0.5004, 0.3336, 0.5684], ["C", 0.6693, 0.6668, 0.568], ["C", 0.8319, 0.0014, 0.5669], ["C", 0.6678, 0.1668, 0.5671], ["C", 0.8333, 0.4969, 0.5671], ["C", 0.9992, 0.8317, 0.5675], ["C", 0.0023, 0.3362, 0.5667], ["Si", 0.1666, 0.6677, 0.5277], ["Si", 0.3344, 0.0014, 0.528], ["Si", 0.1671, 0.1667, 0.528], ["Si", 0.3346, 0.5009, 0.5276], ["Si", 0.5002, 0.8339, 0.5273], ["Si", 0.5003, 0.3336, 0.5283], ["Si", 0.6676, 0.6668, 0.5279], ["Si", 0.8337, 0.0006, 0.5274], ["Si", 0.667, 0.1671, 0.5275], ["Si", 0.8335, 0.4997, 0.5276], ["Si", 0.0001, 0.8333, 0.5277], ["Si", 0.0006, 0.3342, 0.5272], ["C", 0.1667, 0.5, 0.5141], ["C", 0.3333, 0.8333, 0.5141], ["C", 0.1667, 1.0, 0.5141], ["C", 0.3333, 0.3333, 0.5141], ["C", 0.5, 0.6667, 0.5141], ["C", 0.5, 0.1667, 0.5141], ["C", 0.6667, 0.5, 0.5141], ["C", 0.8333, 0.8333, 0.5141], ["C", 0.6667, 1.0, 0.5141], ["C", 0.8333, 0.3333, 0.5141], ["C", 0.0, 0.6667, 0.5141], ["C", 0.0, 0.1667, 0.5141], ["Si", 0.1667, 0.5, 0.4739], ["Si", 0.3333, 0.8333, 0.4739], ["Si", 0.1667, 1.0, 0.4739], ["Si", 0.3333, 0.3333, 0.4739], ["Si", 0.5, 0.6667, 0.4739], ["Si", 0.5, 0.1667, 0.4739], ["Si", 0.6667, 0.5, 0.4739], ["Si", 0.8333, 0.8333, 0.4739], ["Si", 0.6667, 1.0, 0.4739], ["Si", 0.8333, 0.3333, 0.4739], ["Si", 0.0, 0.6667, 0.4739], ["Si", 0.0, 0.1667, 0.4739], ["C", 0.1667, 0.6667, 0.4606], ["C", 0.3333, 0.0, 0.4606], ["C", 0.1667, 0.1667, 0.4606], ["C", 0.3333, 0.5, 0.4606], ["C", 0.5, 0.8333, 0.4606], ["C", 0.5, 0.3333, 0.4606], ["C", 0.6667, 0.6667, 0.4606], ["C", 0.8333, 0.0, 0.4606], ["C", 0.6667, 0.1667, 0.4606], ["C", 0.8333, 0.5, 0.4606], ["C", 0.0, 0.8333, 0.4606], ["C", 0.0, 0.3333, 0.4606], ["Si", 0.1667, 0.6667, 0.4206], ["Si", 0.3333, 0.0, 0.4206], ["Si", 0.1667, 0.1667, 0.4206], ["Si", 0.3333, 0.5, 0.4206], ["Si", 0.5, 0.8333, 0.4206], ["Si", 0.5, 0.3333, 0.4206], ["Si", 0.6667, 0.6667, 0.4206], ["Si", 0.8333, 0.0, 0.4206], ["Si", 0.6667, 0.1667, 0.4206], ["Si", 0.8333, 0.5, 0.4206], ["Si", 0.0, 0.8333, 0.4206], ["Si", 0.0, 0.3333, 0.4206], ["C", 1.0, 0.5, 0.4074], ["C", 0.1667, 0.8333, 0.4074], ["C", 0.0, 0.0, 0.4074], ["C", 0.1667, 0.3333, 0.4074], ["C", 0.3333, 0.6667, 0.4074], ["C", 0.3333, 0.1667, 0.4074], ["C", 0.5, 0.5, 0.4074], ["C", 0.6667, 0.8333, 0.4074], ["C", 0.5, 1.0, 0.4074], ["C", 0.6667, 0.3333, 0.4074], ["C", 0.8333, 0.6667, 0.4074], ["C", 0.8333, 0.1667, 0.4074], ["Si", 1.0, 0.5, 0.3672], ["Si", 0.1667, 0.8333, 0.3672], ["Si", 0.0, 0.0, 0.3672], ["Si", 0.1667, 0.3333, 0.3672], ["Si", 0.3333, 0.6667, 0.3672], ["Si", 0.3333, 0.1667, 0.3672], ["Si", 0.5, 0.5, 0.3672], ["Si", 0.6667, 0.8333, 0.3672], ["Si", 0.5, 1.0, 0.3672], ["Si", 0.6667, 0.3333, 0.3672], ["Si", 0.8333, 0.6667, 0.3672], ["Si", 0.8333, 0.1667, 0.3672], ["C", 0.1667, 0.6667, 0.3539], ["C", 0.3333, 0.0, 0.3539], ["C", 0.1667, 0.1667, 0.3539], ["C", 0.3333, 0.5, 0.3539], ["C", 0.5, 0.8333, 0.3539], ["C", 0.5, 0.3333, 0.3539], ["C", 0.6667, 0.6667, 0.3539], ["C", 0.8333, 0.0, 0.3539], ["C", 0.6667, 0.1667, 0.3539], ["C", 0.8333, 0.5, 0.3539], ["C", 0.0, 0.8333, 0.3539], ["C", 0.0, 0.3333, 0.3539], ["H", 0.1667, 0.6667, 0.3312], ["H", 0.3333, 0.0, 0.3312], ["H", 0.1667, 0.1667, 0.3312], ["H", 0.3333, 0.5, 0.3312], ["H", 0.5, 0.8333, 0.3312], ["H", 0.5, 0.3333, 0.3312], ["H", 0.6667, 0.6667, 0.3312], ["H", 0.8333, 0.0, 0.3312], ["H", 0.6667, 0.1667, 0.3312], ["H", 0.8333, 0.5, 0.3312], ["H", 0.0, 0.8333, 0.3312], ["H", 0.0, 0.3333, 0.3312], ["Si", 0.9992, 0.5024, 0.9985], ["Si", 0.1712, 0.8356, 0.9984], ["Si", 0.0015, 0.9985, 0.9999], ["Si", 0.1658, 0.3322, 0.9999], ["Si", 0.3327, 0.6638, 0.0014], ["Si", 0.3322, 0.1658, 0.9992], ["Si", 0.496, 0.4958, 0.9995], ["Si", 0.664, 0.8305, 0.0005], ["Si", 0.4996, 0.997, 0.9993], ["Si", 0.662, 0.3303, 0.998], ["Si", 0.8335, 0.6683, 0.9991], ["Si", 0.8315, 0.1683, 0.9997], ["C", 0.1653, 0.6651, 0.0132], ["C", 0.3344, 0.9996, 0.0132], ["C", 0.1648, 0.1652, 0.0134], ["C", 0.331, 0.4965, 0.0141], ["C", 0.4989, 0.8308, 0.0138], ["C", 0.4978, 0.3312, 0.0133], ["C", 0.6646, 0.6643, 0.013], ["C", 0.8317, 0.9989, 0.0127], ["C", 0.6644, 0.165, 0.0131], ["C", 0.8307, 0.4986, 0.012], ["C", 0.0005, 0.8318, 0.013], ["C", 0.9982, 0.3342, 0.0127], ["Si", 0.1663, 0.6668, 0.053], ["Si", 0.334, 0.0005, 0.0528], ["Si", 0.1669, 0.1668, 0.0531], ["Si", 0.3333, 0.4994, 0.0534], ["Si", 0.5001, 0.8334, 0.0534], ["Si", 0.5001, 0.3332, 0.0529], ["Si", 0.6666, 0.6663, 0.053], ["Si", 0.8334, 0.0002, 0.053], ["Si", 0.6663, 0.167, 0.0528], ["Si", 0.8332, 0.4999, 0.0524], ["Si", 0.0008, 0.8333, 0.0528], ["Si", 1.0, 0.3341, 0.0528], ["C", 0.1667, 0.5, 0.0666], ["C", 0.3333, 0.8333, 0.0666], ["C", 0.1667, 1.0, 0.0666], ["C", 0.3333, 0.3333, 0.0666], ["C", 0.5, 0.6667, 0.0666], ["C", 0.5, 0.1667, 0.0666], ["C", 0.6667, 0.5, 0.0666], ["C", 0.8333, 0.8333, 0.0666], ["C", 0.6667, 1.0, 0.0666], ["C", 0.8333, 0.3333, 0.0666], ["C", 0.0, 0.6667, 0.0666], ["C", 0.0, 0.1667, 0.0666], ["Si", 0.1667, 0.5, 0.1067], ["Si", 0.3333, 0.8333, 0.1067], ["Si", 0.1667, 1.0, 0.1067], ["Si", 0.3333, 0.3333, 0.1067], ["Si", 0.5, 0.6667, 0.1067], ["Si", 0.5, 0.1667, 0.1067], ["Si", 0.6667, 0.5, 0.1067], ["Si", 0.8333, 0.8333, 0.1067], ["Si", 0.6667, 1.0, 0.1067], ["Si", 0.8333, 0.3333, 0.1067], ["Si", 0.0, 0.6667, 0.1067], ["Si", 0.0, 0.1667, 0.1067], ["C", 0.1667, 0.6667, 0.1201], ["C", 0.3333, 0.0, 0.1201], ["C", 0.1667, 0.1667, 0.1201], ["C", 0.3333, 0.5, 0.1201], ["C", 0.5, 0.8333, 0.1201], ["C", 0.5, 0.3333, 0.1201], ["C", 0.6667, 0.6667, 0.1201], ["C", 0.8333, 0.0, 0.1201], ["C", 0.6667, 0.1667, 0.1201], ["C", 0.8333, 0.5, 0.1201], ["C", 0.0, 0.8333, 0.1201], ["C", 0.0, 0.3333, 0.1201], ["Si", 0.1667, 0.6667, 0.1601], ["Si", 0.3333, 0.0, 0.1601], ["Si", 0.1667, 0.1667, 0.1601], ["Si", 0.3333, 0.5, 0.1601], ["Si", 0.5, 0.8333, 0.1601], ["Si", 0.5, 0.3333, 0.1601], ["Si", 0.6667, 0.6667, 0.1601], ["Si", 0.8333, 0.0, 0.1601], ["Si", 0.6667, 0.1667, 0.1601], ["Si", 0.8333, 0.5, 0.1601], ["Si", 0.0, 0.8333, 0.1601], ["Si", 0.0, 0.3333, 0.1601], ["C", 1.0, 0.5, 0.1733], ["C", 0.1667, 0.8333, 0.1733], ["C", 0.0, 0.0, 0.1733], ["C", 0.1667, 0.3333, 0.1733], ["C", 0.3333, 0.6667, 0.1733], ["C", 0.3333, 0.1667, 0.1733], ["C", 0.5, 0.5, 0.1733], ["C", 0.6667, 0.8333, 0.1733], ["C", 0.5, 1.0, 0.1733], ["C", 0.6667, 0.3333, 0.1733], ["C", 0.8333, 0.6667, 0.1733], ["C", 0.8333, 0.1667, 0.1733], ["Si", 1.0, 0.5, 0.2134], ["Si", 0.1667, 0.8333, 0.2134], ["Si", 0.0, 0.0, 0.2134], ["Si", 0.1667, 0.3333, 0.2134], ["Si", 0.3333, 0.6667, 0.2134], ["Si", 0.3333, 0.1667, 0.2134], ["Si", 0.5, 0.5, 0.2134], ["Si", 0.6667, 0.8333, 0.2134], ["Si", 0.5, 1.0, 0.2134], ["Si", 0.6667, 0.3333, 0.2134], ["Si", 0.8333, 0.6667, 0.2134], ["Si", 0.8333, 0.1667, 0.2134], ["C", 0.1667, 0.6667, 0.2267], ["C", 0.3333, 0.0, 0.2267], ["C", 0.1667, 0.1667, 0.2267], ["C", 0.3333, 0.5, 0.2267], ["C", 0.5, 0.8333, 0.2267], ["C", 0.5, 0.3333, 0.2267], ["C", 0.6667, 0.6667, 0.2267], ["C", 0.8333, 0.0, 0.2267], ["C", 0.6667, 0.1667, 0.2267], ["C", 0.8333, 0.5, 0.2267], ["C", 0.0, 0.8333, 0.2267], ["C", 0.0, 0.3333, 0.2267], ["H", 0.1667, 0.6667, 0.2494], ["H", 0.3333, 0.0, 0.2494], ["H", 0.1667, 0.1667, 0.2494], ["H", 0.3333, 0.5, 0.2494], ["H", 0.5, 0.8333, 0.2494], ["H", 0.5, 0.3333, 0.2494], ["H", 0.6667, 0.6667, 0.2494], ["H", 0.8333, 0.0, 0.2494], ["H", 0.6667, 0.1667, 0.2494], ["H", 0.8333, 0.5, 0.2494], ["H", 0.0, 0.8333, 0.2494], ["H", 0.0, 0.3333, 0.2494], ["In", 0.5831, 0.6344, 0.7617], ["O", 0.9787, 0.983, 0.615], ["O", 0.0399, 0.3571, 0.9102], ["O", 0.1741, 0.8561, 0.616], ["O", 0.8172, 0.7486, 0.8629], ["In", 0.9012, 0.7454, 0.7115], ["In", 0.1715, 0.4988, 0.941], ["O", 0.8338, 0.6779, 0.9645], ["O", 0.2738, 0.6791, 0.913], ["O", 0.3543, 0.5283, 0.7787], ["O", 0.9147, 0.0281, 0.9056], ["O", 0.3615, 0.8594, 0.7783], ["Sr", 0.359, 0.5616, 0.8746], ["O", 0.0441, 0.5409, 0.7899], ["O", 0.5532, 0.5461, 0.8434], ["Sr", 0.8196, 0.335, 0.9293], ["Sr", 0.6757, 0.3591, 0.7261], ["O", 0.5676, 0.7015, 0.9115], ["O", 0.0553, 0.0731, 0.8498], ["O", 0.5127, 0.6306, 0.6709], ["O", 0.5282, 0.2605, 0.8739], ["O", 0.2314, 0.6096, 0.6689], ["Sr", 0.6391, 0.9805, 0.7762], ["Sr", 0.8224, 0.1409, 0.7022], ["O", 0.9776, 0.7488, 0.8146], ["In", 0.0184, 0.2733, 0.6467], ["O", 0.3156, 0.0953, 0.696], ["Sr", 0.5163, 0.3024, 0.7945], ["O", 0.5044, 0.9847, 0.965], ["O", 0.992, 0.6649, 0.6703], ["O", 0.1722, 0.353, 0.6144], ["In", 0.6732, 0.2193, 0.8509], ["In", 0.0241, 0.227, 0.8752], ["In", 0.6965, 0.0096, 0.6381], ["O", 0.1359, 0.4623, 0.7332], ["In", 0.9737, 0.358, 0.7643], ["O", 0.9249, 0.3629, 0.6741], ["Sr", 0.7468, 0.7376, 0.648], ["O", 0.5749, 0.1155, 0.8133], ["O", 0.3198, 0.133, 0.763], ["In", 0.8321, 0.0022, 0.9445], ["O", 0.5156, 0.0017, 0.6156], ["In", 0.2968, 0.6678, 0.7564], ["O", 0.3252, 0.1638, 0.9654], ["O", 0.8914, 0.0533, 0.6634], ["In", 0.015, 0.5624, 0.8356], ["O", 0.6604, 0.8269, 0.9648], ["O", 0.6607, 0.3884, 0.6761], ["In", 0.2192, 0.3915, 0.8108], ["In", 0.0702, 0.5596, 0.7003], ["In", 0.8254, 0.4665, 0.6458], ["O", 0.672, 0.3252, 0.6162], ["In", 0.3047, 0.1817, 0.86], ["O", 0.2561, 0.3061, 0.886], ["In", 0.6753, 0.5069, 0.8723], ["O", 0.8293, 0.1695, 0.9648], ["O", 0.1642, 0.3331, 0.9655], ["O", 0.0009, 0.5074, 0.9633], ["O", 0.7207, 0.5534, 0.7812], ["In", 0.6512, 0.608, 0.939], ["O", 0.5199, 0.9646, 0.9049], ["In", 0.3797, 0.9163, 0.8194], ["Sr", 0.45, 0.7886, 0.6931], ["In", 0.4743, 0.8092, 0.9375], ["O", 0.5213, 0.7696, 0.7411], ["In", 0.2609, 0.9691, 0.7333], ["O", 0.0012, 0.4986, 0.6162], ["Sr", 0.4612, 0.1288, 0.932], ["O", 0.1797, 0.8376, 0.9648], ["O", 0.3116, 0.2683, 0.8188], ["O", 0.3302, 0.1676, 0.6175], ["Sr", 0.4516, 0.4004, 0.6863], ["O", 0.416, 0.8054, 0.851], ["O", 0.791, 0.4438, 0.8426], ["O", 0.8477, 0.1853, 0.6146], ["O", 0.2522, 0.9865, 0.837], ["O", 0.6526, 0.3189, 0.964], ["Sr", 0.1694, 0.1699, 0.9309], ["O", 0.7512, 0.5238, 0.9124], ["Sr", 0.1379, 0.0502, 0.6524], ["O", 0.0655, 0.2413, 0.7812], ["Sr", 0.6952, 0.897, 0.8748], ["O", 0.8372, 0.6409, 0.6159], ["In", 0.7463, 0.683, 0.8199], ["O", 0.3265, 0.6725, 0.6149], ["O", 0.1219, 0.4366, 0.8438], ["In", 0.3108, 0.8493, 0.8844], ["O", 0.4854, 0.4912, 0.9653], ["O", 0.6589, 0.8328, 0.6146], ["O", 0.7035, 0.8064, 0.792], ["O", 0.336, 0.6564, 0.967], ["O", 0.2125, 0.3174, 0.6682], ["In", 0.3439, 0.5206, 0.6412], ["In", 0.951, 0.6634, 0.7727], ["O", 0.6081, 0.0286, 0.6758], ["Sr", 0.1069, 0.03, 0.7973], ["O", 0.5025, 0.5083, 0.6166], ["In", 0.0428, 0.8745, 0.8609], ["O", 0.2409, 0.765, 0.7223], ["O", 0.9145, 0.5604, 0.7313], ["O", 0.7728, 0.2137, 0.7492], ["O", 0.9985, 0.9975, 0.9654], ["O", 0.5108, 0.4481, 0.7366], ["O", 0.8074, 0.1551, 0.865], ["In", 0.1556, 0.688, 0.6381], ["O", 0.089, 0.705, 0.8696], ["Sr", 0.2542, 0.3061, 0.7428], ["Sr", 0.4953, 0.1538, 0.6507], ["Sr", 0.0237, 0.7313, 0.9292], ["O", 0.2138, 0.9783, 0.8967], ["O", 0.0408, 0.8599, 0.7492]]}, "definitions": "The barrier for holes is the channel's valence edge less the insulator's, and that for electrons is the insulator's conduction edge less the channel's. By our own rule, the glass's valence edge passes over one filled level for every 20 anions, which in oxides usually puts it 0.2 to 0.7 eV under the highest, and with nitrogen can put it further. Its conduction edge passes over up to as many empty levels that are spread over fewer than ten atoms.", "notes_on_the_results": {"why_null": "Most of this design's stacks have no gap, so charge can cross their interfaces and pin the line-up. The mean barriers are left null, as are those of each stack with no gap."}, "run_times": ["r²SCAN and HSE06 on the channel's crystal (8 atoms): 8 s on 16 vCPUs (Intel Xeon).", "melt, quench and vibrations of the glass with PET-MAD, 6 runs (115 atoms): 1,625 to 1,977 s each on 4 vCPUs (AMD EPYC).", "r²SCAN relaxation of the glass in the DFT code, 6 runs (115 atoms): 126 to 589 s each on 16 vCPUs (AMD EPYC, Intel Xeon).", "levels of the glass in the DFT code, once with HSE06 and twice with dielectric-dependent PBE0, 6 runs (115 atoms): 417 to 945 s each on 16 vCPUs (AMD EPYC, Intel Xeon).", "melt and quench of the insulator on the channel with PET-MAD, 10 runs (279 atoms): 686 to 2,121 s each on 16 vCPUs (AMD EPYC, Intel Xeon).", "r²SCAN relaxation of the stack in the DFT code, 10 runs (375 atoms): 312 to 957 s each on 16 vCPUs (AMD EPYC, Intel Xeon)."]}